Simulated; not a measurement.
{"formula": "Sc5AsS5", "space_group": "C2/m", "property": "electric field gradients and quadrupole couplings", "method": {"name": "r²SCAN", "program": "dft", "known_error": "In our tests on 74 crystals, 83 quadrupole couplings of various elements lay typically 10% from the measured ones, and within 25% four times in five, though small ones can be far off."}, "notes": ["The gradients are for atoms at rest. Vzz is the tensor's principal value of largest size. A coupling is the size of eQVzz/h, for the isotope's tabulated quadrupole moment Q (Stone, IAEA, INDC(NDS)-0833, 2021). A site's number counts its element's sites in the structure's order."], "values": {"sites": {"Sc1": {"Vzz_1e21_V_per_m2": -2.82, "asymmetry": 0.16, "isotope": "45Sc", "quadrupole_coupling_size_MHz": 15.0, "highest_NQR_line_MHz": 3.2}, "Sc2": {"Vzz_1e21_V_per_m2": -1.42, "asymmetry": 0.46, "isotope": "45Sc", "quadrupole_coupling_size_MHz": 7.57, "highest_NQR_line_MHz": 1.59}, "Sc3": {"Vzz_1e21_V_per_m2": 2.09, "asymmetry": 0.74, "isotope": "45Sc", "quadrupole_coupling_size_MHz": 11.1, "highest_NQR_line_MHz": 2.24}, "As": {"Vzz_1e21_V_per_m2": -1.06, "asymmetry": 0.13, "Vzz_axis": "towards a neighbouring Sc", "isotope": "75As", "quadrupole_coupling_size_MHz": 8.01, "highest_NQR_line_MHz": 4.01}, "S1": {"Vzz_1e21_V_per_m2": -3.8, "asymmetry": 0.3, "isotope": "33S", "quadrupole_coupling_size_MHz": 6.38, "highest_NQR_line_MHz": 3.24}, "S2": {"Vzz_1e21_V_per_m2": -1.86, "asymmetry": 0.08, "isotope": "33S", "quadrupole_coupling_size_MHz": 3.13, "highest_NQR_line_MHz": 1.57}, "S3": {"Vzz_1e21_V_per_m2": -2.05, "asymmetry": 0.02, "isotope": "33S", "quadrupole_coupling_size_MHz": 3.44, "highest_NQR_line_MHz": 1.72}}}, "structure": {"cell": {"a": 11.731, "b": 5.251, "c": 7.414, "beta": 108.35}, "sites": [["Sc", "2a", 0, 0, 0], ["Sc", "4i", 0.3338, 0, 0.66], ["Sc", "4i", 0.338, 0, 0.1771], ["As", "2b", 0, 0.5, 0], ["S", "2d", 0, 0.5, 0.5], ["S", "4i", 0.1684, 0, 0.3327], ["S", "4i", 0.1716, 0, 0.8402]], "relaxed_in": "r²SCAN", "starting_structure": "a guess, made by putting other elements into a known structure and scaling its cell"}, "ground_state": {"method": "r²SCAN", "program": "dft", "energy_above_hull_meV_per_atom": 11, "magnetic_order": "none"}, "notes_on_the_results": {"notes": ["By Löwdin's projections, As's p orbital along the axis of Vzz holds 1.40 electrons, and the two across it 1.39 each on average. These counts move charge from anions to cations, so they compare only between sites with like neighbours, and to about 0.03 electron. In our tests an imbalance of under 0.2 electron followed the gradient poorly.", "At Sc1, Sc2, Sc3, S1, S2 and S3, a coarser mesh of k-points may change the gradient by up to a quarter, or by 0.04 × 10²¹ V/m² where it is small."]}, "run_times": {"this_property": ["r²SCAN single point with electric field gradients, 2 runs (11 atoms): 11 s (450 k-points) and 17 s (972 k-points) on 16 vCPUs (AMD EPYC).", "r²SCAN single point (11 atoms, 450 k-points): 17 s on 16 vCPUs (AMD EPYC).", "Together these used 12 vCPU-minutes."]}}